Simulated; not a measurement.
{"formula": "K4BaGe3O9", "space_group": "C2", "property": "electric field gradients and quadrupole couplings", "method": {"name": "r²SCAN", "program": "dft", "known_error": "In our tests on 74 crystals, 83 quadrupole couplings of various elements lay typically 10% from the measured ones, and within 25% four times in five, though small ones can be far off."}, "notes": ["The gradients are for atoms at rest. Vzz is the tensor's principal value of largest size. A coupling is the size of eQVzz/h, for the isotope's tabulated quadrupole moment Q (Stone, IAEA, INDC(NDS)-0833, 2021). A site's number counts its element's sites in the structure's order.", "The remaining notes are on the crystal's structure and ground state.", "The gap in r²SCAN is typically 20 to 30% too narrow, by our tests."], "caution": "Some of these results are doubtful; see the notes after them.", "structure": {"cell": {"a": 8.369, "b": 12.365, "c": 11.375, "beta": 90.69}, "sites": [["K", "2a", 0, 0, 0], ["K", "2a", 0, 0.4043, 0], ["K", "2b", 0, 0.4289, 0.5], ["K", "2b", 0, 0.9412, 0.5], ["K", "4c", 0.0535, 0.6289, 0.7549], ["K", "4c", 0.2256, 0.9272, 0.7504], ["Ba", "4c", 0.0087, 0.1853, 0.2741], ["Ge", "4c", 0.1976, 0.7065, 0.024], ["Ge", "4c", 0.1949, 0.6983, 0.4671], ["Ge", "4c", 0.2219, 0.8836, 0.2409], ["O", "2a", 0, 0.6511, 0], ["O", "2b", 0, 0.6463, 0.5], ["O", "4c", 0.0732, 0.4028, 0.7478], ["O", "4c", 0.1002, 0.993, 0.2608], ["O", "4c", 0.1536, 0.7791, 0.3377], ["O", "4c", 0.173, 0.8352, 0.0957], ["O", "4c", 0.2003, 0.0865, 0.5773], ["O", "4c", 0.2127, 0.1137, 0.8837], ["O", "4c", 0.2165, 0.2376, 0.1091], ["O", "4c", 0.2309, 0.2785, 0.4212]], "relaxed_in": "r²SCAN", "starting_structure": "a measured one from the Crystallography Open Database"}, "values": {"sites": {"K1": {"Vzz_1e21_V_per_m2": 1.22, "asymmetry": 0.11, "Vzz_axis": "at 79° to its shortest bond (to O)", "isotope": "39K", "quadrupole_coupling_size_MHz": 1.78, "highest_NQR_line_MHz": 0.894}, "K2": {"Vzz_1e21_V_per_m2": -1.38, "asymmetry": 0.54, "Vzz_axis": "towards a neighbouring O", "isotope": "39K", "quadrupole_coupling_size_MHz": 2.01, "highest_NQR_line_MHz": 1.05}, "K3": {"Vzz_1e21_V_per_m2": -1.2, "asymmetry": 0.95, "Vzz_axis": "along b (towards a neighbouring O)", "isotope": "39K", "quadrupole_coupling_size_MHz": 1.75, "highest_NQR_line_MHz": 0.999}, "K4": {"Vzz_1e21_V_per_m2": -0.75, "asymmetry": 0.98, "isotope": "39K", "quadrupole_coupling_size_MHz": 1.09, "highest_NQR_line_MHz": 0.625}, "K5": {"Vzz_1e21_V_per_m2": 1.71, "asymmetry": 0.39, "Vzz_axis": "at 76° to its shortest bond (to O)", "isotope": "39K", "quadrupole_coupling_size_MHz": 2.49, "highest_NQR_line_MHz": 1.28}, "K6": {"Vzz_1e21_V_per_m2": -2.41, "asymmetry": 0.43, "Vzz_axis": "at 40° to its shortest bond (to O)", "isotope": "39K", "quadrupole_coupling_size_MHz": 3.51, "highest_NQR_line_MHz": 1.81}, "Ba": {"Vzz_1e21_V_per_m2": -10.4, "asymmetry": 0.19, "isotope": "137Ba", "quadrupole_coupling_size_MHz": 59.4, "highest_NQR_line_MHz": 29.8}, "Ge1": {"Vzz_1e21_V_per_m2": -11.6, "asymmetry": 0.49, "isotope": "73Ge", "quadrupole_coupling_size_MHz": 55.2, "highest_NQR_line_MHz": 9.02}, "Ge2": {"Vzz_1e21_V_per_m2": -12.7, "asymmetry": 0.59, "isotope": "73Ge", "quadrupole_coupling_size_MHz": 60.2, "highest_NQR_line_MHz": 9.74}, "Ge3": {"Vzz_1e21_V_per_m2": -11.3, "asymmetry": 0.58, "isotope": "73Ge", "quadrupole_coupling_size_MHz": 53.8, "highest_NQR_line_MHz": 8.71}, "O1": {"Vzz_1e21_V_per_m2": 10.4, "asymmetry": 0.51, "isotope": "17O", "quadrupole_coupling_size_MHz": 6.45, "highest_NQR_line_MHz": 1.85}, "O2": {"Vzz_1e21_V_per_m2": 10.6, "asymmetry": 0.33, "isotope": "17O", "quadrupole_coupling_size_MHz": 6.57, "highest_NQR_line_MHz": 1.93}, "O3": {"Vzz_1e21_V_per_m2": 9.8, "asymmetry": 0.11, "isotope": "17O", "quadrupole_coupling_size_MHz": 6.07, "highest_NQR_line_MHz": 1.82}, "O4": {"Vzz_1e21_V_per_m2": 8.66, "asymmetry": 0.02, "isotope": "17O", "quadrupole_coupling_size_MHz": 5.36, "highest_NQR_line_MHz": 1.61}, "O5": {"Vzz_1e21_V_per_m2": 11.8, "asymmetry": 0.29, "isotope": "17O", "quadrupole_coupling_size_MHz": 7.29, "highest_NQR_line_MHz": 2.15}, "O6": {"Vzz_1e21_V_per_m2": 10.4, "asymmetry": 0.41, "isotope": "17O", "quadrupole_coupling_size_MHz": 6.46, "highest_NQR_line_MHz": 1.88}, "O7": {"Vzz_1e21_V_per_m2": 9.58, "asymmetry": 0.07, "isotope": "17O", "quadrupole_coupling_size_MHz": 5.93, "highest_NQR_line_MHz": 1.78}, "O8": {"Vzz_1e21_V_per_m2": 9.53, "asymmetry": 0.12, "isotope": "17O", "quadrupole_coupling_size_MHz": 5.9, "highest_NQR_line_MHz": 1.77}, "O9": {"Vzz_1e21_V_per_m2": 9.25, "asymmetry": 0.06, "isotope": "17O", "quadrupole_coupling_size_MHz": 5.72, "highest_NQR_line_MHz": 1.72}, "O10": {"Vzz_1e21_V_per_m2": 9.43, "asymmetry": 0.14, "isotope": "17O", "quadrupole_coupling_size_MHz": 5.84, "highest_NQR_line_MHz": 1.74}}}, "ground_state": {"method": "r²SCAN", "program": "dft", "energy_above_hull_meV_per_atom": 5, "magnetic_order": "none"}, "notes_on_the_results": {"notes": ["Where the asymmetry is near 1, Vzz's sign and axis say little."]}, "run_times": {"this_property": ["r²SCAN single point with electric field gradients (34 atoms, 75 k-points): 32 s on 16 vCPUs (AMD EPYC)."]}}